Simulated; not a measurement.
{"formula": "RbAuH4", "space_group": "C2/c", "property": "elastic stiffness", "method": {"name": "r²SCAN, from the stresses under strains of about 1% with the atoms relaxed, at 0 K", "program": "dft", "known_error": "In our tests of r²SCAN on semiconductors and insulators without moments, the bulk modulus was typically 6% from the measured one (167 crystals), and the shear modulus 4%, mostly too high (57)."}, "notes": ["The constants are the independent ones, in Voigt's notation, with x along a and y in the plane of a and b.", "The first three moduli are a polycrystal's, as Hill's means of Reuss's and Voigt's bounds, and they give the sound speeds and the Debye temperature. The hydrostatic bulk modulus is a single crystal's, in the limit of zero pressure. The minimum conductivity is Cahill's estimate of what vibrations alone would carry in the same solid fully disordered, at high temperature, and isn't the crystal's.", "An elastically stable crystal can still have unstable vibrations.", "The values leave out spin–orbit coupling.", "The remaining notes are on the crystal's structure and ground state.", "The gap in r²SCAN is typically 20 to 30% too narrow, by our tests."], "caution": "Some of these results are doubtful; see the notes after them.", "values": {"bulk_modulus_GPa": 11.4, "shear_modulus_GPa": 5.1, "young_modulus_GPa": 13.2, "poisson_ratio": 0.31, "elastically_stable": true, "elastic_constants_GPa": {"C11": 22.0, "C12": 7.7, "C13": 10.4, "C22": 18.8, "C23": 8.6, "C33": 11.9, "C44": 7.6, "C55": 6.7, "C66": 6.7, "C15": -2.2, "C25": 2.0, "C35": 0.2, "C46": 3.6}, "density_g_per_cm3": 4.6, "hydrostatic_bulk_modulus_GPa": 10.9, "bulk_modulus_bounds_GPa": [10.9, 11.8], "shear_modulus_bounds_GPa": [4.2, 5.9], "universal_anisotropy_index": 2.2, "bulk_over_shear_modulus": 2.25, "young_moduli_along_x_y_z_GPa": [12.0, 12.0, 5.4], "linear_compressibilities_along_x_y_z_per_TPa": [8.36, 22.8, 60.4], "longitudinal_sound_speed_km_per_s": 1.98, "transverse_sound_speed_km_per_s": 1.05, "mean_sound_speed_km_per_s": 1.17, "debye_temperature_K": 135, "minimum_lattice_thermal_conductivity_W_per_m_K": 0.34}, "structure": {"cell": {"a": 10.092, "b": 5.33, "c": 8.109, "beta": 108.58}, "sites": [["Rb", "4e", 0, 0.2167, 0.25], ["Au", "4c", 0.25, 0.25, 0], ["H", "8f", 0.0819, 0.2962, 0.929], ["H", "8f", 0.2247, -0.0006, 0.1016]], "relaxed_in": "r²SCAN", "starting_structure": "a calculated one, made by putting other elements into a structure from the Materials Project or the Crystallography Open Database and relaxing it with the learned potential PET-OMat"}, "ground_state": {"method": "r²SCAN", "program": "dft", "energy_above_hull_meV_per_atom": 35, "magnetic_order": "none"}, "notes_on_the_results": {"notes": ["The crystal is so anisotropic that its polycrystal's shear modulus, and what follows from that, is only a rough guide."]}, "run_times": {"this_property": ["r²SCAN relaxation in a fixed cell for the elastic constants, 9 runs (12 atoms, 98 k-points): from 5 s (3 steps) to 15 s (4 steps) on 16 vCPUs, summing to 86 s."]}}